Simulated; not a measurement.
{"formula": "NbN", "space_group": "I4_1md", "property": "orbital make-up of the electronic states", "method": {"name": "r²SCAN, with Löwdin's projections of the states", "program": "our DFT code", "known_error": "In our tests on 61 crystals, our DFT code and VASP agreed within 0.05 eV on a centre and 1 point on a share nine times in ten, but another choice of orbitals often changes a share by 10 to 60% of itself, and typically moves a centre by 0.1 eV, or by 0.3 for an early metal's d and 0.7 for a metal's p."}, "notes": ["Our DFT code projects the states on free atoms' orbitals, made orthogonal by Löwdin's method, and our own script averages over energy, so counts and shares are approximate.", "A shell's centre is the mean energy of the middle 80% of its filled states, over all its element's atoms, and its marks are the means around their 10% and 90% points. Its count includes its share of the bonds, so a formally empty shell has one too.", "What a shell has below the lowest energy that is counted, as in the 2s bands of N, O and F, is left out, so its count can be short.", "Energies are from the valence-band top, and states are counted down to −12 eV. A shell may have gaps between its marks, so its centre is a mean and needn't be a level. Weight in a distant band can pull a mark far out, and the centre too.", "The shares of the highest filled and the lowest empty state are means over any states that are degenerate with them. Those within 0.3 eV can differ, since a flatter band nearby can outweigh that state.", "The rest of the states lies in shells that aren't named, such as most elements' outer s, or in no orbital, as between the atoms. Most metals' empty p shells aren't projected on, so their neighbours' counts and shares take in part of that weight."], "caution": "The crystal's structure or ground state is in some doubt; see the notes after the results.", "structure": {"cell": {"a": 2.904, "c": 10.308}, "sites": [["Nb", "4a", 0, 0, 0], ["N", "4a", 0, 0, 0.4184]], "relaxed_in": "r²SCAN", "starting_structure": "a calculated one from the Alexandria database"}, "values": {"filled_shells": {"Nb 4d": {"electrons_per_atom": 3.5, "centre_eV": -3.48, "lower_mark_eV": -6.9, "upper_mark_eV": -0.9}, "N 2p": {"electrons_per_atom": 4.1, "centre_eV": -5.08, "lower_mark_eV": -7.0, "upper_mark_eV": -3.2}}, "shares_within_0.3_eV_of_the_valence_band_top_percent": {"Nb 4d": 70, "N 2p": 21, "the rest": 9}, "shares_within_0.3_eV_of_the_conduction_band_bottom_percent": {"Nb 4d": 90, "N 2p": 6, "the rest": 3}, "shares_of_the_highest_filled_state_percent": {"Nb 4d": 70, "N 2p": 21, "the rest": 9}, "shares_of_the_lowest_empty_state_percent": {"Nb 4d": 95, "N 2p": 2, "the rest": 3}}, "ground_state": {"method": "r²SCAN", "program": "our DFT code", "energy_above_hull_meV_per_atom": 40, "magnetic_order": "none"}, "notes_on_the_results": {"notes": ["The remaining notes are on the crystal's structure and ground state.", "The crystal lies 40 meV per atom above another structure of this formula, one built by analogy with a form of TaN, in space group P-62m.", "Another structure of this formula, one from the Materials Project in space group P-6m2, lies 34 meV per atom below the crystal.", "At its size, the gap in r²SCAN is typically 20 to 40% too narrow, by our tests, and can be under half the real one."]}, "run_times": {"this_property": ["Our DFT code, r²SCAN single point with density of states (4 atoms, 11×11×11 k-mesh, 20×20×20 k-mesh for the density of states): 29 s on 4 vCPUs (AMD EPYC)."]}}